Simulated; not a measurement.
{"formula": "EuSe", "space_group": "Fm-3m", "property": "relaxed structure and ground state", "method": {"name": "r²SCAN0", "program": "our DFT code", "in_general": "The crystal is relaxed with density functional theory in our DFT code, a plane-wave PAW code, using r²SCAN0, a hybrid of r²SCAN with a quarter of exact exchange, with spin. DFT starts from a learned potential's guess (PET-MAD or PET-OMat) where that lies near the starting structure, and from the starting structure too where the guess goes far. A few collinear magnetic orders are tried wherever a moment survives, and the relaxation keeps the starting symmetry unless such an order lowers it. All this is at 0 K, for perfectly ordered crystals, without zero-point energy, spin–orbit coupling, a Hubbard U or long-range dispersion forces. Here r²SCAN relaxes each crystal first and searches its magnetic orders. r²SCAN0 then relaxes it again on a coarser k-mesh, and its energy is corrected to the usual mesh by the change that r²SCAN shows between the two. In HSE06, where we tested it, that leaves an error of about 2 meV per atom in an insulator, and up to 20 in a metal. Where both functionals give a crystal no moments and a gap of over 0.15 eV, and r²SCAN shows that the coarser mesh displaces its structure, that is corrected in the same way.", "caveats": ["With divalent europium a hybrid's gap can depend on the code. In HSE06, on the same structures of 18 such crystals, VASP's gap was 6 to about 75% narrower than that of our DFT code, with a median of 13%. The difference was mostly about 0.2 eV, so it matters most in narrow gaps. Our DFT code is probably nearer to HSE06's own result, since its all-electron and PAW gaps agreed within 3% in three such crystals, though no independent code has confirmed that."]}, "notes": ["Eu's 4f electrons are in the valence. Functionals often place such levels poorly, and we haven't tested r²SCAN0 on them."], "caution": "Some of these results are doubtful; see the notes after them.", "values": {"volume_Å3_per_atom": 30.02, "density_g_per_cm3": 6.39, "formation_energy_eV_per_atom": -2.438, "band_gap_eV": 2.47, "least_direct_gap_eV": 2.66, "magnetic_order": "antiferromagnetic", "net_spin_moment_μB_per_formula_unit": 0.0, "largest_atomic_spin_moment_μB": 6.95}, "structure": {"cell": {"a": 6.216}, "sites": [["Eu", "4a", 0, 0, 0], ["Se", "4b", 0.5, 0.5, 0.5]], "relaxed_in": "r²SCAN0", "starting_structure": "a measured one from the Crystallography Open Database", "before_relaxation": {"space_group": "Fm-3m", "cell": {"a": 6.191}, "sites": [["Eu", "4a", 0, 0, 0], ["Se", "4b", 0.5, 0.5, 0.5]]}}, "measured": ["Measured at an unlisted temperature: a = 6.191 Å (Wyckoff, Crystal Structures, volume 1, 1963; COD 9008634). The relaxed volume is 1.2% larger."], "notes_on_the_results": {"notes": ["Relaxed EuSe: space group Fm-3m, 2 atoms in the primitive cell, 30.02 Å³ per atom, 6.39 g/cm³", "Neighbours: Eu has 6 Se at 3.11 Å [EuSe₆ octahedron]. Se has 6 Eu at 3.11 Å.", "Formation energy: −2.438 eV per atom, from distorted bcc Eu (space group Cmme, antiferromagnetic in the lowest state that our search found in r²SCAN0) and trigonal Se (space group P3_121).", "Magnetism: antiferromagnetic, with no net moment. Spins are opposed in half of the Eu–Eu pairs at 4.40 Å and in all at 6.22 Å. The spins form alternating (111) layers, 3.6 Å apart. The pairs that Se bridges at over 140° are Eu–Se–Eu at 6.22 Å (180°), all opposed. The moments within atomic spheres, whose radii are about 0.4 of each atom's shortest bond and so grow with it, are Eu ±6.95 μB. r²SCAN searched the magnetic orders from five collinear starts, and its best with opposed spins was then relaxed in r²SCAN0, as were parallel spins. In r²SCAN0 it lies 1.0 meV per Eu below them, which is too little to rank them. In r²SCAN itself, the best order with opposed spins lies 20 meV per Eu above parallel spins.", "r²SCAN0 began from r²SCAN's result, and ran on a coarser k-mesh. r²SCAN makes this crystal a metal, unlike r²SCAN0, so it can't correct the energy for that mesh, which may leave it off by a few meV per atom.", "r²SCAN had relaxed the crystal to 28.69 Å³ per atom.", "Band gap (r²SCAN0): 2.47 eV, indirect. The least direct gap is 2.66 eV. That is in the zone of the magnetic cell, which is twice as large as the crystal's primitive cell and folds its bands. On this structure r²SCAN has no gap."]}, "run_times": {"this_calculation": ["Our DFT code, r²SCAN single point, 9 runs (spin-polarised): from 3 s (2 atoms, 6×6×6 k-mesh) to 50 s (8 atoms, 256 k-points, light settings) on 4 vCPUs (Intel Xeon), summing to 2.6 min.", "Our DFT code, r²SCAN single point, 2 runs (spin-polarised): 13 s (4 atoms, 2,048 k-points) and 32 s (8 atoms, 1,024 k-points) on 16 vCPUs (Intel Xeon).", "Our DFT code, r²SCAN relaxation, 3 runs (2 atoms, spin-polarised): from 27 s (12×12×12 k-mesh, 4 steps) to 38 s (15×15×15 k-mesh, 3 steps) on 4 vCPUs (Intel Xeon), summing to 96 s.", "Our DFT code, r²SCAN relaxation (4 atoms, 2,048 k-points, spin-polarised, 4 steps): 49 s on 16 vCPUs (Intel Xeon).", "Our DFT code, r²SCAN+U single point, 10 runs (spin-polarised): from 2 s (2 atoms, 6×6×6 k-mesh, light settings) to 19 s (8 atoms, 64 k-points, light settings) on 4 vCPUs (Intel Xeon), summing to 78 s.", "Our DFT code, r²SCAN0 single point, 5 runs (spin-polarised): from 40 s (4 atoms, 108 k-points) to 15 min (4 atoms, 500 k-points) on 16 vCPUs, summing to 23 min.", "Our DFT code, PBEsol+U single point, 3 runs (spin-polarised): from 1 s to 3 s (both of those: 2 atoms, 4×4×4 k-mesh) on 4 vCPUs (Intel Xeon), summing to 6 s.", "Our DFT code, PBEsol+U search for the lowest filling of the orbitals (2 atoms, 4×4×4 k-mesh, spin-polarised, light settings): 2 s on 4 vCPUs (Intel Xeon).", "Our DFT code, r²SCAN0 relaxation, 2 runs (spin-polarised, 4 steps): 3.6 min (2 atoms, 10×10×10 k-mesh) and 11 min (4 atoms, 500 k-points) on 16 vCPUs (Intel Xeon).", "Our DFT code, r²SCAN single point with band energies, 3 runs (4 atoms, 2,048 k-points, spin-polarised): from 22 s (bands at 180 k-points) to 63 s (bands at 8 k-points) on 16 vCPUs (Intel Xeon), summing to 1.9 min.", "Our DFT code, r²SCAN0 single point with band energies (4 atoms, 108 k-points, bands at 2 k-points, spin-polarised): 63 s on 16 vCPUs (Intel Xeon).", "Together these used 11 vCPU-hours."]}}